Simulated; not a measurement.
{"formula": "In3GaAs4", "space_group": "P-43m", "property": "point defect", "of": {"defect": "Co on Ga's site"}, "method": {"name": "r²SCAN+rVV10 supercell at one k-point, searched from several starting structures in PBEsol, corrected for its size, and set against HSE06's band edges", "program": "VASP 6.6.1, with our DFT code for the band edges and the permittivity, and pydefect 0.10.1 for the correction", "known_error": "Twenty-nine levels of Ti to Cu, nearly all in tetrahedral semiconductors, were 0.2 eV from measured ones on average, but both in gaps of over 3.5 eV were 0.8 too high; formation energies were 0.5 eV off for Schottky and Frenkel pairs, nearly all in halides, and a like calculation of neutral oxygen vacancies was 0.8 eV off."}, "notes": ["Charges from +4 to −4 were calculated, in a supercell of 48 atoms whose images lie 10.3 Å apart. There, at one mean-value k-point, away from Γ, VASP relaxed 41 defect structures with PBEsol, and then, with r²SCAN+rVV10, the best at each charge that the defect held. A relaxation stops, often at its first step in the second functional, once it is predicted to gain under 4 meV more in the first or 8 meV in the second, and that gain is counted. One that runs out of steps may have up to 50 meV left. The size correction (after Kumagai and Oba) uses a static permittivity of 14.5, from our DFT code's perturbation theory with r²SCAN. That functional gives this crystal a direct gap of only 0.28 eV, so the permittivity is a rough one, from a coarse k-mesh that avoids the points of high symmetry.", "Where Co has a partly filled d or f shell, its levels are less sure, since r²SCAN misplaces such a shell.", "An electron that might trap itself beside it wasn't sought. Only the nearest neighbours are listed, so longer bonds may be left out."], "caution": "Some of these results are doubtful; see the notes after them.", "structure": {"cell": {"a": 5.973}, "sites": [["In", "3c", 0, 0.5, 0.5], ["Ga", "1a", 0, 0, 0], ["As", "4e", 0.2395, 0.2395, 0.2395]], "relaxed_in": "r²SCAN+rVV10", "starting_structure": "an ordered model of a disordered alloy, made by putting other elements into a structure from the Materials Project or the Crystallography Open Database and relaxing it with the learned potential PET-OMat"}, "values": {"host_band_gap_eV": 0.58, "stable_charges": [0, -1], "further_charges_may_be_stable": true, "transition_levels": [{"charges": "0/-1", "above_valence_band_eV": null, "below_conduction_band_eV": null}], "formation_energy_with_fermi_level_at_valence_band_top_eV": {"0": null, "-1": 1.6, "-2": 2.98}, "formation_energy_with_fermi_level_in_mid_gap_eV": 1.31, "growth_for_these_energies": {"favours_the_defect": "most", "chemical_potentials_from_elements_at_0_K_eV": {"Co": 0.0, "Ga": -0.42}, "in_equilibrium_with": ["the phases into which the crystal would decompose, in its place", "solid InAs from the Materials Project", "solid CoAs₂ from the Materials Project", "solid CoGa from the Materials Project"]}, "unpaired_electrons": {"-1": 3}}, "ground_state": {"method": "r²SCAN+rVV10", "program": "our DFT code", "energy_above_hull_meV_per_atom": 15, "magnetic_order": "none"}, "notes_on_the_results": {"notes": ["Aligned by the mean electrostatic potential, HSE06's valence-band top lies 0.14 eV below r²SCAN+rVV10's, and its conduction-band bottom 0.18 eV above r²SCAN+rVV10's, whose gap is 0.26 eV with the supercell's settings. Unless it is said below, a deep level stays put while those edges move, so its depth changes by that edge's shift.", "The level (0/−1) isn't given: a further hole may well be held like the one before it, but this method can't show how deeply. It isn't known whether the defect can turn positive.", "At a charge of −1, with three unpaired electrons and 87% of the atoms' spin on one Co, it has 4 As at 2.41 Å, where Ga had 4 As at 2.48 Å.", "These energies put the crystal 15 meV per atom above its competing phases of other formulas, which is within the functional's error, so it is taken as level with them, which narrows the chemical potentials' range or fixes them.", "These further numbers aren't settled. By r²SCAN+rVV10's own states, at +4, +3, +2, +1, 0, −1, −2, −3 and −4, (0/−1) lies 0.03 eV inside the valence band.", "These numbers aren't settled, and are only for information. With the Fermi level at the valence-band top, the formation energy came out at 1.58 eV or less at a charge of 0. A bound isn't a run's energy, but that of the next charge with a weakly bound carrier added.", "With the Fermi level at the valence-band top, the formation energy is 4.23 eV at a charge of +4, 3.20 eV at +3, 2.31 eV at +2, 1.99 eV at +1, 5.14 eV at −3 and 7.51 eV at −4. By these runs those charges are never stable, and in a larger cell the defect may not keep them.", "The remaining notes are on the crystal's structure and ground state.", "In r²SCAN+rVV10, a gap as narrow as this crystal's is often half the real one, or less."]}, "run_times": {"this_property": ["Our DFT code, r²SCAN single point, 2 runs (8 atoms): 9 s (54 k-points) and 15 s (256 k-points) on 4 vCPUs (Intel Xeon).", "Our DFT code, r²SCAN single point with band energies, 4 runs (8 atoms): from 9 s (5×5×5 k-mesh, bands at 4 k-points) to 16 s (108 k-points, bands at 51 k-points) on 4 vCPUs, summing to 47 s.", "Our DFT code, HSE06 single point with band energies, 2 runs (8 atoms, 5×5×5 k-mesh): 37 s (bands at 1 k-point) and 44 s (bands at 3 k-points) on 16 vCPUs (AMD EPYC).", "Our DFT code, r²SCAN DFPT permittivity and Born charges with their ground state (8 atoms, 54 k-points): 3.3 min on 4 vCPUs (Intel Xeon).", "Our DFT code, r²SCAN DFPT Γ-point phonons with their ground state (8 atoms, 54 k-points): 17 min on 4 vCPUs (Intel Xeon).", "pydefect, finite-size charge corrections, 53 runs: 2 to 3 s each on 4 vCPUs (Intel Xeon), summing to 1.9 min.", "Its runs, timed or not, include those on the perfect crystal, and any on an element, but not those behind its hull of competing phases."]}}